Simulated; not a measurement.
{"formula": "SrSi7N10", "space_group": "Pc", "property": "point defect", "of": {"defect": "interstitial H"}, "method": {"name": "DD-RSH-CAM supercell at one k-point, with the atoms held where r²SCAN left them after a search in PBEsol, and corrected for its size", "program": "VASP 6.6.1, with our DFT code for the band gap and the permittivities, and pydefect 0.10.1 for the correction", "known_error": "Hydrogen's levels were 0.13 eV from measured ones on average in eight semiconductors, though in wide gaps it came out deep where a shallow state is also seen."}, "notes": ["Charges from +1 to −1 were calculated, in a supercell of 72 atoms whose images lie 9.6 Å apart. There, at one mean-value k-point, away from Γ, VASP relaxed eleven defect structures with PBEsol, and then, with r²SCAN, the best at each charge that the defect held. A relaxation stops, often at its first step in the second functional, once it is predicted to gain under 4 meV more in the first or 8 meV in the second, and that gain is counted. One that runs out of steps may have up to 50 meV left. The size correction (after Kumagai and Oba) uses a static permittivity of 9 to 25 by axis.", "Only its likeliest places were calculated, so a lower one may have been missed. Only the nearest neighbours are listed, so longer bonds may be left out.", "The remaining notes are on the crystal's structure and ground state.", "The gap in r²SCAN is typically 20 to 30% too narrow, by our tests."], "values": {"host_band_gap_eV": 6.33, "stable_charges": [1, -1], "transition_levels": [{"charges": "+1/-1", "above_valence_band_eV": 3.89, "below_conduction_band_eV": 2.44}]}, "structure": {"cell": {"a": 6.835, "b": 6.729, "c": 9.61, "beta": 106.11}, "sites": [["Sr", "2a", 0.005, 0.0507, 0.0054], ["Si", "2a", 0.1015, 0.3761, 0.3556], ["Si", "2a", 0.2852, 0.3654, 0.6721], ["Si", "2a", 0.4121, 0.0258, 0.3372], ["Si", "2a", 0.467, 0.3708, 0.9773], ["Si", "2a", 0.5972, 0.0267, 0.649], ["Si", "2a", 0.6548, 0.3805, 0.2811], ["Si", "2a", 0.8419, 0.395, 0.5913], ["N", "2a", 0.0635, 0.3821, 0.532], ["N", "2a", 0.2037, 0.156, 0.3335], ["N", "2a", 0.2471, 0.416, 0.8405], ["N", "2a", 0.3827, 0.1317, 0.6879], ["N", "2a", 0.4524, 0.4619, 0.1411], ["N", "2a", 0.5043, 0.1175, 0.9931], ["N", "2a", 0.6319, 0.1298, 0.3006], ["N", "2a", 0.6644, 0.4986, 0.4406], ["N", "2a", 0.7952, 0.1659, 0.6437], ["N", "2a", 0.872, 0.422, 0.2263]], "relaxed_in": "r²SCAN", "starting_structure": "a calculated one from the Materials Project"}, "ground_state": {"method": "r²SCAN", "program": "our DFT code", "energy_above_hull_meV_per_atom": 16, "magnetic_order": "none"}, "notes_on_the_results": {"notes": ["VASP then ran DD-RSH-CAM on three of the defect's structures and on the perfect cell, with the atoms held. Those are the states that were stable in r²SCAN or might become so, and the hybrid hasn't tested any other charge. The valence-band top is the perfect cell's highest level, moved by r²SCAN's step from its k-point to the true top, and the gap of 6.3 eV is DD-RSH-CAM's by our DFT code. DD-RSH-CAM's share of exact exchange falls from 100% at short range to 25% at long range, which is the inverse of the crystal's electronic permittivity, and is half way between at 0.3 Å.", "As the Fermi level rises through the gap, the defect's charge goes from +1 to −1. (+1/−1) lies 3.89 eV above the valence-band top and 2.44 eV below the conduction-band bottom. It takes more than one electron at once (negative U), and there the charge 0 lies 1.22 eV higher.", "Counting from the valence-band top, the study from r²SCAN's energies, in HSE06's gap of 5.3 eV, has (+1/−1) at 3.10 eV. That puts (+1/−1) 2.22 eV below HSE06's conduction-band bottom.", "At a charge of +1, it has 1 N at 1.05 Å. At a charge of −1, it has 2 Si at 1.64 to 1.73 Å."]}, "run_times": {"this_property": ["Our DFT code, r²SCAN DFPT permittivity and Born charges with their ground state (36 atoms, 24 k-points, further k-points of its own for the field's response): 27 s on 16 vCPUs (AMD EPYC).", "Our DFT code, RPA@r²SCAN dielectric matrix at one q-point with its ground state (36 atoms, 2 k-points, 1,771 empty bands, 150 eV screening cutoff): 76 s on 16 vCPUs (AMD EPYC).", "Our DFT code, DD-RSH-CAM single point (36 atoms, 12 k-points): 1.8 min on 16 vCPUs (AMD EPYC).", "Our DFT code, DD-RSH-CAM's screened stand-in single point with band energies (36 atoms, 12 k-points, bands at 1 k-point): 2.3 min on 16 vCPUs (AMD EPYC).", "Our DFT code, r²SCAN single point (36 atoms, 24 k-points): 22 s on 4 vCPUs (AMD EPYC).", "Our DFT code, HSE06 single point with band energies (36 atoms, 12 k-points, bands at 1 k-point): 1.8 min on 16 vCPUs (AMD EPYC).", "Our DFT code, r²SCAN single point with band energies (36 atoms, 48 k-points, bands at 4 k-points): 13 s on 16 vCPUs (AMD EPYC).", "Our DFT code, r²SCAN DFPT Γ-point phonons, permittivity and Born charges with their ground state (36 atoms, 24 k-points, further k-points of its own for the field's response): 1.7 min on 16 vCPUs (AMD EPYC).", "pydefect, finite-size charge corrections, 13 runs: 2 to 4 s each on 4 vCPUs (AMD EPYC), summing to 34 s.", "Its runs, timed or not, include those on the perfect crystal, and the semilocal search for the defect's structures."]}}